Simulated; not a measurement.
{"formula": "ErAu2", "space_group": "I4/mmm", "property": "relaxed structure and ground state", "method": {"name": "OFR2", "program": "VASP 6.6.1", "in_general": "The crystal is relaxed with density functional theory in VASP, a plane-wave PAW code, using OFR2, a meta-GGA functional that takes the density's Laplacian in place of the orbitals' kinetic energy, with spin. DFT starts from a learned potential's guess (PET-MAD or PET-OMat) where that lies near the starting structure, and from the starting structure too where the guess goes far. A few collinear magnetic orders are tried wherever a moment survives, and the relaxation keeps the starting symmetry unless such an order lowers it. All this is at 0 K, for perfectly ordered crystals, without zero-point energy, spin–orbit coupling, a Hubbard U or long-range dispersion forces. VASP gives the energies, forces and stresses, and our own optimiser moves the atoms and the cell, with the stress corrected for the finite cutoff. In our tests 14 of 17 magnets with up to four atoms gave a result, for 4 to 38 core-hours each, and most larger ones hadn't after three hours on 16 CPUs. Its stress missed its energy's slope by enough to move the volumes of elemental H, Mn and Fe by 4 to 5%, and its forces on Zr were noisy by up to 0.08 eV/Å. Two elements that it doesn't take here converged in it to energies that seem too low by over 0.1 eV per atom, and a compound could do the same.", "caveats": ["Holding 4f in the core can leave false steps in formation energy against La and Lu, which keep it in the valence. We haven't measured them in OFR2. A frozen 4f shell overstates the lanthanides' contraction. In our r²SCAN tests against measured cells, insulators' volumes were typically 2% too large with Pr or Nd and 1 to 2% too small with Dy to Tm, against 0.5% too large with Y, La or Lu.", "In our tests this functional took one or more elements, which it isn't run on, to energies that seem too low by over 0.1 eV per atom. A compound could do the same.", "Our PAW files hold the 4f electrons of Er in the core, as those of a trivalent ion, so its 4f moments and levels are left out unless a method treats that shell by name."]}, "notes": ["Er is calculated as trivalent, with its 4f electrons held in the core, so their moment and levels are left out.", "Holding 4f in the core can leave false steps in formation energy against La and Lu, which keep it in the valence. We haven't measured them in OFR2. A frozen 4f shell overstates the lanthanides' contraction. In our r²SCAN tests against measured cells, insulators' volumes were typically 2% too large with Pr or Nd and 1 to 2% too small with Dy to Tm, against 0.5% too large with Y, La or Lu."], "values": {"volume_Å3_per_atom": 19.79, "density_g_per_cm3": 15.7, "formation_energy_eV_per_atom": -0.927, "band_gap_eV": 0.0, "magnetic_order_without_4f_moments": "none"}, "structure": {"cell": {"a": 3.658, "c": 8.872}, "sites": [["Er", "2a", 0, 0, 0], ["Au", "4e", 0, 0, 0.335]], "relaxed_in": "OFR2", "starting_structure": "a measured one from the Crystallography Open Database", "before_relaxation": {"space_group": "I4/mmm", "cell": {"a": 3.662, "c": 8.92}, "sites": [["Er", "2a", 0, 0, 0], ["Au", "4e", 0, 0, 0.333]]}}, "measured": ["Measured at an unlisted temperature: a = 3.662 Å and c = 8.920 Å (Atoji, The Journal of Chemical Physics, 1972; COD 1510393). The relaxed volume is 0.8% smaller. In the measured cell, the relaxed fractional coordinates put every atom within 0.02 Å of its measured place."], "notes_on_the_results": {"notes": ["Relaxed ErAu₂: space group I4/mmm, 3 atoms in the primitive cell, 19.79 Å³ per atom, 15.70 g/cm³", "Neighbours: Er has 10 Au at 2.97 Å and 4 Er at 3.66 Å. Au has 5 Au (1 at 2.93 and 4 at 2.99 Å) and 5 Er at 2.97 Å.", "Formation energy: −0.927 eV per atom, from hcp Er (space group P6_3/mmc) and fcc Au (space group Fm-3m).", "Magnetism: no moments. No lower state came from starting with parallel spins. Er's 4f moment is left out, since its 4f electrons are held in the core.", "Band gap (OFR2): none, so it is a metal. The density of states at the Fermi level, averaged over about 0.1 eV, is 0.33 per eV per atom."]}, "run_times": {"this_calculation": ["VASP, OFR2 single point, 3 runs (3 atoms, light settings): from 48 s (75 k-points, spin-polarised) to 65 s (400 k-points, spin-polarised) on 4 vCPUs (AMD EPYC), summing to 2.9 min.", "The learned potential PET-OMat, finite-difference Hessian to precondition DFT's relaxation, 2 runs (3 atoms): 9 to 13 s each on 4 vCPUs.", "VASP, OFR2 relaxation (3 atoms, 400 k-points, 3 steps): 2.2 min on 4 vCPUs (AMD EPYC).", "VASP, OFR2 relaxation (3 atoms, 1,944 k-points, 3 steps): 3.3 min on 16 vCPUs (AMD EPYC).", "VASP, OFR2 single point with band energies (3 atoms, 864 k-points, bands at 172 k-points): 74 s on 16 vCPUs (AMD EPYC).", "Together these used 94 vCPU-minutes."]}}